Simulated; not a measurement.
{"formula": "Ac2O2Te", "space_group": "I4/mmm", "property": "refractive index and optical absorption", "method": {"name": "r²SCAN with spin–orbit coupling, by independent particles, with the shift that would give HSE06's gap without the coupling, and without excitons, local fields or phonons", "program": "dft", "known_error": "In our tests it missed 15 measured gaps of compounds of Tl, Pb or Bi by 0.4 eV on average, mostly too low, and eight refractive indices were 4% too high."}, "notes": ["Each transition is smeared by 0.1 eV, which limits how well an onset is placed.", "The onsets share the error of HSE06's gap. In our tests on 150 semiconductors to which it gave 1 to 4 eV, HSE06 missed the measured gap by 0.3 eV on average, and was up to about 1 eV too narrow in ionic ones.", "The remaining notes are on the crystal's structure and ground state.", "The gap in r²SCAN is typically 20 to 30% too narrow, by our tests.", "With spin–orbit coupling a gap in r²SCAN is usually too narrow, so it needn't be nearer the real one than the gap without."], "structure": {"cell": {"a": 4.258, "c": 13.64}, "sites": [["Ac", "4e", 0, 0, 0.3426], ["O", "4d", 0, 0.5, 0.25], ["Te", "2a", 0, 0, 0]], "relaxed_in": "r²SCAN", "starting_structure": "a calculated one from the Alexandria database"}, "values": {"refractive_index_at_long_wavelengths": 2.37, "electronic_permittivity": 5.61, "refractive_index_at_589_nm": 2.51, "refractive_index_at_589_nm_by_polarisation": {"across c": 2.57, "along c": 2.39}, "birefringence_at_long_wavelengths": 0.11, "birefringence_at_589_nm": 0.175, "abbe_number": null, "onset_of_direct_absorption_at_1_per_μm_eV": 2.77, "onset_above_band_gap_eV": 0.11, "onset_of_direct_absorption_at_10_per_μm_eV": 3.42, "direct_absorption_at_589_nm_per_μm": 0, "efficiency_of_an_ideal_solar_cell_0.5_μm_thick_by_direct_absorption_percent": 7.1}, "ground_state": {"method": "r²SCAN", "program": "dft", "energy_above_hull_meV_per_atom": 0, "magnetic_order": "none"}, "notes_on_the_results": {"notes": ["Every transition is moved up by 0.30 eV, which without the coupling would make the least direct gap 3.07 eV, as in HSE06. The coupling narrows r²SCAN's least direct gap by 0.33 eV, to 2.44 eV, which the shift makes 2.74 eV. It narrows r²SCAN's band gap by 0.28 eV, and the same change turns the 2.94 eV in HSE06 into 2.66 eV.", "Some polarisation reaches 1 per μm at 2.74 eV, and at 3.60 eV all of them do, a spread of 0.86 eV. By axis, it is first reached at 2.74 eV across c and 3.60 eV along c.", "Up to 10 eV, the mean ε₂, smoothed by 0.1 eV, has peaks of 10 at 5.7 eV and 9.6 at 6.3 eV.", "The mean index rises by 0.1404 from 656 to 486 nm, for an Abbe number of 10.8, which doesn't count, since the crystal absorbs at or near those wavelengths.", "Sunlight (AM1.5G) offers 4.4 mA/cm² above the band gap of 2.66 eV, of which a film 500 nm thick on a mirror, with no reflection at its front, absorbs 3.3 by direct transitions. With only the radiative loss of a perfect absorber with that gap, a film's efficiency would be 7.1%.", "Without the coupling, by the same functional and shift, absorption would reach 1 per μm at 3.07 eV, which is 0.13 eV above its band gap of 2.94 eV; the spread between polarisations would be 0.97 eV; the index at 589 nm would be 2.50; the Abbe number would be 12.5; a film's efficiency would be 3.5%."]}, "run_times": {"this_property": ["r²SCAN single point (5 atoms, 72 k-points): 4 s on 4 vCPUs (AMD EPYC).", "HSE06 single point with band energies (5 atoms, 72 k-points, bands at 4 k-points): 12 s on 16 vCPUs (AMD EPYC).", "r²SCAN+SOC single point with band energies (5 atoms, 72 k-points, with a search for the band edges over many further k-points): 31 s on 16 vCPUs (AMD EPYC).", "r²SCAN+SOC single point with independent-particle optics (5 atoms, 147 k-points, 18,375-point k-mesh for the optics, 96 empty bands): 14 min on 32 vCPUs (Intel Xeon).", "r²SCAN single point with independent-particle optics (5 atoms, 147 k-points, 18,375-point k-mesh for the optics, 48 empty bands): 1.8 min on 16 vCPUs (AMD EPYC).", "r²SCAN single point with independent-particle optics (5 atoms, 147 k-points, 48 empty bands, k·p interpolation between the k-points): 62 s on 4 vCPUs (AMD EPYC).", "Together these used 8.4 vCPU-hours."]}}